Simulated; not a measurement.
{"formula": "BiF4", "space_group": "I4/mmm", "property": "phonon spectrum", "method": {"name": "harmonic phonons by finite displacements in r²SCAN+rVV10", "program": "Our DFT code for the forces and phonopy 4.13 for the interpolation, with our own scripts for the force constants and sums", "known_error": "In our tests of r²SCAN, 11 of 136 crystals with a measured structure had an imaginary mode, and in 7 crystals whose lowest mode was at 20i to 73i cm⁻¹, VASP's lay within 9 cm⁻¹ of it."}, "notes": ["The force constants are from frozen waves at 4 distinct wavevectors, on a superlattice that is at least 10 Å across.", "The LO–TO splitting is from Born charges and ε∞ found by perturbation theory in our DFT code with r²SCAN.", "The optical frequencies at Γ are without the shift of the longitudinal modes.", "The zone's boundary is listed only where a wave doubles the cell.", "The dispersion's lines are in the reciprocal axes of the conventional cell, and run from Γ up to the wave that doubles the primitive cell. A point with * is interpolated, which is least sure for the lowest branches, and can make a real mode imaginary. At ζ = 0 the longitudinal modes have their shift for that direction.", "A negative frequency is an imaginary one.", "Wavevectors q are in the reciprocal axes of the conventional cell.", "The vibrations are calculated without spin–orbit coupling, which can shift them with such heavy atoms.", "The remaining notes are on the crystal's structure and ground state.", "The gap of a halide in r²SCAN+rVV10 is typically 25 to 35% too narrow, by our tests."], "caution": "Some of these results are doubtful; see the notes after them.", "structure": {"cell": {"a": 5.336, "c": 10.536}, "sites": [["Bi", "2a", 0, 0, 0], ["Bi", "2b", 0, 0, 0.5], ["F", "16m", 0.2327, 0.2327, 0.1143]], "relaxed_in": "r²SCAN+rVV10", "starting_structure": "a calculated one from the Materials Project"}, "values": {"has_imaginary_modes": true, "most_imaginary_frequency_cm-1": -137, "most_imaginary_at": "q = (0, 0, 1)", "highest_frequency_cm-1": 483, "optical_frequencies_at_gamma_cm-1": [-134, -14, 76, 108, 108, 117, 124, 124, 210, 210, 246, 267, 286, 286, 298, 330, 330, 331, 338, 386, 386, 394, 422, 425, 433, 433, 469], "highest_longitudinal_frequency_at_gamma_cm-1": 478, "frequencies_at_zone_boundary_cm-1": {"q = (0, 0, 1)": [-137, -19, -19, 24, 42, 71, 112, 112, 113, 123, 123, 213, 213, 248, 266, 266, 291, 296, 329, 329, 332, 373, 380, 380, 410, 410, 424, 443, 443, 469], "q = (1/2, 0, 1/2)": [-102, 34, 56, 72, 74, 85, 93, 120, 128, 140, 158, 196, 216, 267, 278, 282, 285, 314, 317, 337, 341, 352, 360, 399, 402, 422, 426, 433, 463, 477], "q = (1/2, 1/2, 0)": [-75, 25, 49, 57, 57, 77, 113, 114, 143, 169, 172, 239, 245, 267, 269, 289, 300, 306, 326, 327, 341, 362, 368, 378, 397, 411, 433, 445, 452, 459]}, "dispersion_cm-1": {"(ζ, 0, 0)": {"ζ = 0": [-134, -14, 0, 0, 0, 76, 108, 108, 117, 124, 175, 210, 246, 267, 268, 286, 286, 298, 330, 331, 338, 377, 386, 386, 394, 422, 425, 433, 469, 478], "ζ = 1/2*": [-102, 26, 60, 72, 75, 83, 93, 119, 128, 140, 158, 196, 216, 265, 279, 282, 285, 316, 317, 333, 339, 359, 365, 396, 399, 419, 426, 434, 463, 479], "ζ = 1": [-137, -19, -19, 24, 42, 71, 112, 112, 113, 123, 123, 213, 213, 248, 266, 266, 291, 296, 329, 329, 332, 373, 380, 380, 410, 410, 424, 443, 443, 469]}, "(ζ, ζ, 0)": {"ζ = 0": [-134, -14, 0, 0, 0, 76, 108, 108, 117, 124, 175, 210, 246, 267, 268, 286, 286, 298, 330, 331, 338, 377, 386, 386, 394, 422, 425, 433, 469, 478], "ζ = 1/4*": [-96, -26, 46, 62, 81, 90, 100, 131, 133, 134, 162, 217, 225, 268, 280, 281, 293, 299, 317, 327, 334, 345, 381, 392, 415, 416, 427, 432, 464, 478], "ζ = 1/2": [-75, 25, 49, 57, 57, 77, 113, 114, 143, 169, 172, 239, 245, 267, 269, 289, 300, 306, 326, 327, 341, 362, 368, 378, 397, 411, 433, 445, 452, 459]}, "(0, 0, ζ)": {"ζ = 0": [-134, -14, 0, 0, 0, 78, 108, 108, 117, 124, 124, 210, 210, 246, 267, 286, 286, 298, 330, 330, 331, 375, 386, 386, 406, 422, 425, 433, 433, 469], "ζ = 1/2*": [-136, -15, -15, 14, 31, 74, 110, 110, 115, 123, 123, 211, 211, 247, 276, 276, 279, 297, 330, 330, 332, 374, 382, 382, 408, 417, 425, 439, 439, 469], "ζ = 1": [-137, -19, -19, 24, 42, 71, 112, 112, 113, 123, 123, 213, 213, 248, 266, 266, 291, 296, 329, 329, 332, 373, 380, 380, 410, 410, 424, 443, 443, 469]}}, "density_of_states": {"bin_width_cm-1": 25, "percent_of_modes": [1, 3, 6, 6, 8, 4, 3, 2, 3, 3, 5, 9, 5, 8, 5, 4, 9, 5, 6, 1], "percent_imaginary": 4.6}, "mean_frequency_cm-1": null, "zero_point_energy_meV_per_atom": null, "vibrational_entropy_J_per_K_mol_atoms": null, "isochoric_heat_capacity_J_per_K_mol_atoms": null}, "ground_state": {"method": "r²SCAN+rVV10", "program": "our DFT code", "energy_above_hull_meV_per_atom": 110, "magnetic_order": "none"}, "repeats": [{"of": "harmonic phonons", "report": ["Where the record gives no value, any figure that this repeat has for it isn't a value either.", "VASP repeated the harmonic phonons with r²SCAN+rVV10, on our DFT code's structure, at all its wavevectors. The Born charges and ε∞ are our DFT code's.", "Stability of the harmonic phonons in r²SCAN+rVV10: there are imaginary modes at 4 of the 4 wavevectors that were calculated. The lowest mode is 142i cm⁻¹ at the zone-boundary point q = (0, 0, 1). It has 100% of its kinetic energy on F, and moves the atoms mostly perpendicular to c. F moves furthest. So the crystal would distort at 0 K, unless zero-point motion prevents it. Heat can make such a structure stable, which harmonic phonons can't show. Here q is in the reciprocal axes of the conventional cell.", "At Γ the optical modes are at 136i, 25i, 76, 108 (×2), 122, 126 (×2), 210 (×2), 249, 269, 287 (×2), 296, 329, 330 (×2), 339, 387 (×2), 397, 423, 426, 434 (×2) and 470 cm⁻¹. That is without the field of a longitudinal wave, with which the highest is 480 cm⁻¹. The whole spectrum's top is 485 cm⁻¹.", "On the zone's boundary, where a wave doubles the cell, the lowest mode at each point is 142i cm⁻¹ at q = (0, 0, 1), 103i cm⁻¹ at q = (1/2, 0, 1/2) and 72i cm⁻¹ at q = (1/2, 1/2, 0).", "The following don't count as values, since they need every mode to be real. With every imaginary mode, which is 4.7% of all, taken as a real one of the same size, the sums over the zone give a mean frequency of 255 cm⁻¹, a zero-point energy of 47.4 meV per atom, and at 298 K an entropy of 27.4 and a heat capacity of 21.5 J/(K·mol of atoms).", "For this check both codes moved the atoms by about 0.025 Å, and not the first run's 0.003, so our test by energy that the electrons kept their state is looser. VASP's energy at rest isn't tested, since the codes' energies can't be compared.", "VASP repeated the forces on our DFT code's structure. VASP finds a mode of 142i cm⁻¹ at the zone-boundary point q = (0, 0, 1), so it gives no value that needs every mode to be real."], "run_times": {"this_calculation": ["Our DFT code, r²SCAN+rVV10 single point, 26 runs: from 6 s (10 atoms, 6×6×6 k-mesh) to 19 s (20 atoms, 108 k-points) on 16 vCPUs, summing to 4.5 min.", "phonopy, phonon spectrum and thermal properties from given force constants (10 atoms): 4 s on 4 vCPUs (AMD EPYC)."]}}], "notes_on_the_results": {"notes": ["There are imaginary modes at 4 of the 4 wavevectors that were calculated. The lowest calculated mode is 137i cm⁻¹ at the zone-boundary point q = (0, 0, 1). It has 100% of its kinetic energy on F, and moves the atoms mostly perpendicular to c. F moves furthest. So the crystal would distort at 0 K, unless zero-point motion prevents it. Heat can make such a structure stable, which harmonic phonons can't show.", "The sums over the modes don't count as values, since they need every mode to be real. With every imaginary mode, which is 4.6% of all, taken as a real one of the same size, the sums over the zone give a mean frequency of 254 cm⁻¹, a zero-point energy of 47.2 meV per atom, and at 298 K an entropy of 27.5 and a heat capacity of 21.5 J/(K·mol of atoms).", "The remaining notes are on the crystal's structure and ground state.", "Another structure of this formula, one from Alexandria in space group I4_1/amd, lies 46 meV per atom below the crystal."]}, "run_times": {"this_property": ["Our DFT code, r²SCAN+rVV10 single point (10 atoms, 6×6×6 k-mesh): 7 s on 4 vCPUs (AMD EPYC).", "Our DFT code, r²SCAN+rVV10 single point, 26 runs: from 5 s (10 atoms, 6×6×6 k-mesh) to 23 s (20 atoms, 108 k-points) on 16 vCPUs, summing to 4.4 min.", "Our DFT code, r²SCAN DFPT permittivity and Born charges with their ground state (10 atoms, 5×5×5 k-mesh, further k-points of its own for the field's response): 13 s on 16 vCPUs (Intel Xeon).", "phonopy, phonon spectrum and thermal properties from given force constants (10 atoms): 3 s on 4 vCPUs (AMD EPYC).", "phonopy, phonon density of states from given force constants (10 atoms): 2 s on 4 vCPUs (AMD EPYC).", "phonopy, phonon dispersion from given force constants (10 atoms): 2 s on 4 vCPUs (AMD EPYC).", "Together these used 74 vCPU-minutes."]}}